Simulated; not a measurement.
{"formula": "YPdBi", "space_group": "F-43m", "property": "point defect", "of": {"defect": "N on Bi's site"}, "method": {"name": "HSE06 supercell at one k-point, with the atoms held where r²SCAN left them after a search in PBEsol, and corrected for its size", "program": "VASP 6.6.1, with our DFT code for the band gap and the permittivities, our DFT code for the step to the valence-band top, and pydefect 0.10.1 for the correction", "known_error": "This sort of defect wasn't checked systematically, but donors' levels deeper than 0.1 eV were 0.3 eV from measured ones on average, and anion vacancies' 0.5 eV. Any check of this hybrid's levels against measurement, here or in the notes, used r²SCAN's step from the supercell's highest filled level to the valence-band top. None was repeated with the hybrid's own step, which is used here. That step is calculated in our DFT code, and is taken to be the same in VASP."}, "notes": ["Charges from +2 to −2 were calculated, in a supercell of 48 atoms whose images lie 11.6 Å apart. There, at one mean-value k-point, away from Γ, VASP relaxed 15 defect structures with PBEsol, and then, with r²SCAN, the best at each charge that the defect held. A relaxation stops, often at its first step in the second functional, once it is predicted to gain under 4 meV more in the first or 8 meV in the second, and that gain is counted. One that runs out of steps may have up to 50 meV left. The size correction (after Kumagai and Oba) uses a static permittivity of 19.9, from our DFT code's perturbation theory with r²SCAN. That functional gives this crystal a direct gap of only 0.18 eV, so the permittivity is a rough one, from a coarse k-mesh that avoids the points of high symmetry.", "An electron that might trap itself beside it wasn't sought. Only the nearest neighbours are listed, so longer bonds may be left out.", "The remaining notes are on the crystal's structure and ground state.", "The ground state's two gaps alone don't show whether spin–orbit coupling has inverted the bands.", "Without spin–orbit coupling, the gap in r²SCAN of a compound of Pb, Bi or Po can be far wider than the real one, as it is in PbTe and Bi₂Te₃.", "With spin–orbit coupling a gap in r²SCAN is usually too narrow, unless the bands are inverted, so it needn't be nearer the real one than the gap without."], "caution": "Some of these results are doubtful; see the notes after them.", "structure": {"cell": {"a": 6.686}, "sites": [["Y", "4a", 0, 0, 0], ["Pd", "4c", 0.25, 0.25, 0.25], ["Bi", "4b", 0.5, 0.5, 0.5]], "relaxed_in": "r²SCAN", "starting_structure": "a calculated one from the Materials Project"}, "values": {"host_band_gap_eV": 0.3, "stable_charges": [0, -1], "further_charges_may_be_stable": true, "transition_levels": [{"charges": "0/-1", "above_valence_band_eV": null, "below_conduction_band_eV": null}]}, "ground_state": {"method": "r²SCAN", "program": "our DFT code", "energy_above_hull_meV_per_atom": 0, "magnetic_order": "none"}, "notes_on_the_results": {"notes": ["VASP then ran HSE06 on two of the defect's structures and on the perfect cell, with the atoms held. Those are the states that were stable in r²SCAN or might become so, and the hybrid hasn't tested any other charge. The valence-band top is the perfect cell's highest level, moved by HSE06's own step from its k-point to the true top, and the gap of 0.3 eV is HSE06's by our DFT code. These values leave out spin–orbit coupling, which narrows the ground state's gap by 0.12 eV. The step from the perfect cell's highest filled level to the valence-band top is 0.69 eV, by two HSE06 runs in our DFT code on r²SCAN's structures: the perfect supercell at its one k-point, and the crystal's own cell on a k-mesh. Having only one k-point shifts that level, usually downwards through the exact exchange, and counting the step from it cancels that error.", "As the Fermi level rises through the gap, the defect's charge goes from 0 to −1. (0/−1) isn't settled: at a charge of 0, a further hole may well be held like the one before it, but this method can't show by how much. It isn't known whether the defect can turn positive.", "Counting from the valence-band top, the study from r²SCAN's energies, in the same gap, has (0/−1) not settled.", "At a charge of −1, with one unpaired electron and 60% of the atoms' spin on four Y and one Pd, it has 3 Y at 2.21 Å and 1 Pd at 2.97 Å, where Bi had 4 Pd at 2.90 Å and 6 Y at 3.34 Å (of which 3 Y are now 4.32 to 4.39 Å away and 3 Pd are now 3.14 to 4.39 Å away), and lies 1.5 Å off the site.", "These further numbers aren't settled. By HSE06's own states, at 0 and −1, (0/−1) lies 0.08 eV inside the valence band."]}, "run_times": {"this_property": ["Our DFT code, r²SCAN single point (3 atoms, 5×5×5 k-mesh): 5 s on 4 vCPUs (AMD EPYC).", "Our DFT code, HSE06 single point with band energies, 4 runs (3 atoms, 6×6×6 k-mesh): from 14 s (bands at 1 k-point) to 19 s (bands at 2 k-points) on 16 vCPUs (AMD EPYC), summing to 68 s.", "Our DFT code, r²SCAN single point with band energies (3 atoms, 6×6×6 k-mesh, bands at 4 k-points): 6 s on 4 vCPUs (AMD EPYC).", "Our DFT code, r²SCAN DFPT permittivity and Born charges with their ground state (3 atoms, 5×5×5 k-mesh): 35 s on 4 vCPUs (AMD EPYC).", "Our DFT code, r²SCAN DFPT Γ-point phonons with their ground state (3 atoms, 5×5×5 k-mesh): 47 s on 4 vCPUs (AMD EPYC).", "pydefect, finite-size charge corrections, 17 runs: 2 s each on 4 vCPUs (Intel Xeon), summing to 34 s.", "Our DFT code, HSE06 single point of the perfect supercell for the step to the valence-band top (48 atoms, 1 k-point): 16 s on 16 vCPUs (Intel Xeon).", "Our DFT code, HSE06 single point with band edges for the step to the valence-band top (3 atoms, 392 k-points): 8 s on 16 vCPUs (Intel Xeon).", "Its runs, timed or not, include those on the perfect crystal, and the semilocal search for the defect's structures."]}}